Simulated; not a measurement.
{"formula": "Ba4Sb6O19", "space_group": "I23", "property": "point defect", "of": {"defect": "Ba vacancy"}, "method": {"name": "HSE06 supercell at one k-point, with the atoms held where r²SCAN left them after a search in PBEsol, and corrected for its size", "program": "VASP 6.6.1, with our DFT code for the band gap and the permittivities, and pydefect 0.10.1 for the correction", "known_error": "This sort of defect wasn't checked systematically, but donors' levels deeper than 0.1 eV were 0.3 eV from measured ones on average, and anion vacancies' 0.5 eV."}, "notes": ["Only the nearest neighbours are listed, so longer bonds may be left out.", "The remaining notes are on the crystal's structure and ground state.", "The gap in r²SCAN is typically 20 to 30% too narrow, by our tests."], "caution": "Some of these results are doubtful; see the notes after them.", "values": {"stable_charges": null, "transition_levels": null}, "structure": {"cell": {"a": 9.558}, "sites": [["Ba", "8c", 0.1518, 0.1518, 0.1518], ["Sb", "12e", 0.1596, 0.5, 0], ["O", "2a", 0, 0, 0], ["O", "12d", 0.363, 0, 0], ["O", "24f", 0.0178, 0.2906, 0.6575]], "relaxed_in": "r²SCAN", "starting_structure": "a calculated one from the Alexandria database"}, "ground_state": {"method": "r²SCAN", "program": "our DFT code", "energy_above_hull_meV_per_atom": 0, "magnetic_order": "none"}, "notes_on_the_results": {"notes": ["Charges from +2 to −2 were calculated, in a supercell of 58 atoms whose images lie 9.6 Å apart. There, at one mean-value k-point, away from Γ, VASP relaxed 31 defect structures with PBEsol, and then, with r²SCAN, the best at each charge that the defect held. A relaxation stops, often at its first step in the second functional, once it is predicted to gain under 4 meV more in the first or 8 meV in the second, and that gain is counted. One that runs out of steps may have up to 50 meV left. The size correction (after Kumagai and Oba) uses a static permittivity of 10.2.", "The defect's levels aren't settled, since at a charge of +2 and 0 a run didn't finish or didn't settle. The study goes on without counting those runs of the defect, so none of the numbers below is settled. That leaves no calculated state at a charge of +2 and 0, though one there may be stable. It may lie far lower, so any formation energy below may be far too high, and any charge beyond those that were calculated is a guess.", "VASP then ran HSE06 on three of the defect's structures and on the perfect cell, with the atoms held. Those are the states that were stable in r²SCAN or might become so, and the hybrid hasn't tested any other charge. The valence-band top is the perfect cell's highest level, moved by r²SCAN's step from its k-point to the true top, and the gap of 2.8 eV is HSE06's by our DFT code. These values leave out spin–orbit coupling, which narrows the ground state's gap by 0.03 eV.", "As the Fermi level rises through the gap, the defect's charge goes from +1 to −1, then −2. (+1/−1) isn't settled: at a charge of 0, a state that holds its hole may be missing. Whatever that state's energy, the charges +1 and −1 cross 0.42 eV above the valence-band top and 2.36 eV below the conduction-band bottom, so the acceptor level is at least that deep. The charge of +1 may not be stable at all, since the state at a charge of 0 may lie lower. (−1/−2) lies 2.07 eV above the valence-band top and 0.71 eV below the conduction-band bottom.", "Counting from the valence-band top, the study from r²SCAN's energies, in the same gap, has (+1/−1) unsettled at 0.40 eV; (−1/−2) at 2.03 eV.", "At a charge of −2, its 7 nearest O (at first 2.51 to 2.88 Å away) move by up to 0.5 Å outwards. At a charge of −1, with one unpaired electron and 98% of the atoms' spin on one O, its 7 nearest O (at first 2.51 to 2.88 Å away) move by up to 0.3 Å outwards. At a charge of +1, with one unpaired electron and 97% of the atoms' spin on two O, one O atom nearby moves 2.1 Å, and then has 1 O at 1.32 Å.", "At a charge of +1, HSE06 leaves a force of 1.1 eV/Å, net of any in the perfect cell, on an atom, so that state might gain up to some tenths of an eV by relaxing.", "At a charge of +2 at least one starting structure didn't settle, or rearranged the whole cell, and is left out. At a charge of 0 or above, the vacancy's holes can bond the anions around it in many ways. So further starting structures brought those anions together, or moved one towards the empty site. The most promising new structures, if any, were also relaxed in r²SCAN, and count where it finds them clearly lower. A still lower one isn't ruled out."]}, "run_times": {"this_property": ["Our DFT code, HSE06 single point (29 atoms, 3×3×3 k-mesh): 52 s on 16 vCPUs (AMD EPYC).", "Our DFT code, r²SCAN single point with band energies (29 atoms, 4×4×4 k-mesh, bands at 4 k-points): 28 s on 4 vCPUs (AMD EPYC).", "Our DFT code, r²SCAN DFPT Γ-point phonons, permittivity and Born charges with their ground state (29 atoms, 32 k-points, further k-points of its own for the field's response): 2.2 min on 16 vCPUs (AMD EPYC).", "pydefect, finite-size charge corrections, 21 runs: 2 to 4 s each on 4 vCPUs, summing to 57 s.", "Its runs, timed or not, include those on the perfect crystal, and the semilocal search for the defect's structures."]}}